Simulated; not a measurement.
{"formula": "Mg3PdCu", "space_group": "Cmcm", "property": "plasma frequency and Fermi velocity", "method": {"name": "r²SCAN", "program": "The DFT code and BoltzTraP2 26.3.1", "known_error": "In our tests on 28 metals, its plasma frequencies missed the measured ones by 13% in the median and were mostly too high, most of all in the magnets Fe and FeSn, at 1.7 and 2.6 times the measured."}, "notes": ["BoltzTraP2 interpolated the bands from 3876 irreducible k-points. The sums over the Fermi surface are at 300 K, without spin–orbit coupling. The plasma frequency is Drude's, unscreened. All electrons are taken to have one mean free path λ, which isn't calculated. Correlations that make electrons heavier are left out."], "structure": {"cell": {"a": 4.48, "b": 16.773, "c": 4.48}, "sites": [["Mg", "4c", 0, 0.0658, 0.25], ["Mg", "4c", 0, 0.2497, 0.25], ["Mg", "4c", 0, 0.433, 0.25], ["Pd", "4c", 0, 0.8442, 0.25], ["Cu", "4c", 0, 0.6584, 0.25]], "relaxed_in": "r²SCAN", "starting_structure": "a calculated one from the Alexandria database"}, "values": {"plasma_frequency_eV": 7.16, "rms_fermi_velocity_1e5_m_per_s": 10.4, "resistivity_times_mean_free_path_1e-16_ohm_m2": 10.2, "lowest_plasma_frequency_eV": 6.7, "highest_plasma_frequency_eV": 7.41, "resistivity_times_mean_free_path_along_best_axis_1e-16_ohm_m2": 9.55, "resistivity_times_mean_free_path_along_worst_axis_1e-16_ohm_m2": 11.8}, "ground_state": {"method": "r²SCAN", "program": "dft", "energy_above_hull_meV_per_atom": 38, "magnetic_order": "none"}, "notes_on_the_results": {"notes": ["The plasma frequency is 7.41 eV along a, 7.35 along c and 6.70 along b, with a root mean square of 7.16. On their own k-mesh, these sums have 0.31 states per eV and atom at the Fermi level.", "The resistivity times λ is 9.55 × 10⁻¹⁶ Ω m² along a, 9.65 along c and 11.8 along b, with a harmonic mean of 10.2."]}, "run_times": {"this_property": ["r²SCAN single point with band energies, 12 runs (10 atoms, 280 k-points): from 13 s (bands at 320 k-points) to 28 s (bands at 1,292 k-points) on 16 vCPUs, summing to 3.7 min.", "BoltzTraP2, band interpolation and Boltzmann transport, 4 runs (10 atoms, 6 bands): from 14 s (572 irreducible k-points) to 27 s (1,452 irreducible k-points) on 4 vCPUs (AMD EPYC), summing to 74 s.", "BoltzTraP2, band interpolation and Boltzmann transport (10 atoms, 6 bands, 3,876 irreducible k-points): 2.2 min on 32 vCPUs (AMD EPYC).", "Together these used 2.2 vCPU-hours."]}}